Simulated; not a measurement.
{"formula": "NaPa(AsO4)2", "space_group": "I-4m2", "property": "effective masses", "method": {"name": "r²SCAN without spin–orbit coupling or phonons, as the bare bands' conductivity masses, averaged over each edge's carriers at 300 K", "program": "The DFT code and BoltzTraP2 26.3.1"}, "notes": ["A carrier's mass is the harmonic mean over directions.", "The distance to the next band is the least at one k-point, among the states within 0.1 eV of the edge.", "In reality an actinide's 5f bands are much changed by spin–orbit coupling and by correlation, which are left out, so the figures for any edge that is made of them are only a rough guide.", "Coordinates of k are in the reciprocal axes of the conventional cell.", "The remaining notes are on the crystal's structure and ground state.", "Few compounds of Pa have been made, so a missing competing phase is likelier than usual.", "Where empty 5f levels set the gap, that in r²SCAN can be far narrower than a hybrid functional's, and we haven't tested it against measurement.", "With spin–orbit coupling a gap in r²SCAN is usually too narrow, so it needn't be nearer the real one than the gap without."], "caution": "Some of these results are doubtful; see the notes after them.", "values": {"electron_mass_mₑ": 16, "electron_masses_by_direction_mₑ": {"in the ab plane": 18, "along c": 13}, "electron_density_of_states_mass_mₑ": 28, "effective_density_of_conduction_states_at_300_K_per_cm3": 3.6e+21, "conduction_bottom_at": "zone-boundary point k = (0.5, 0.5, 0)", "distance_to_the_next_conduction_band_eV": 0.0, "hole_mass_mₑ": 4.7, "hole_masses_by_direction_mₑ": {"in the ab plane": 4.6, "along c": 4.9}, "hole_density_of_states_mass_mₑ": 7.0, "effective_density_of_valence_states_at_300_K_per_cm3": 4.7e+20, "valence_top_at": "near k = (0, 0, 0.26)", "distance_to_the_next_valence_band_eV": 0.03}, "structure": {"cell": {"a": 7.062, "c": 6.266}, "sites": [["Na", "2a", 0, 0, 0], ["Pa", "2c", 0, 0.5, 0.25], ["As", "2b", 0, 0, 0.5], ["As", "2d", 0, 0.5, 0.75], ["O", "8i", 0.191, 0, 0.6615], ["O", "8i", 0.3216, 0, 0.0699]], "relaxed_in": "r²SCAN", "starting_structure": "a calculated one from the Alexandria database"}, "ground_state": {"method": "r²SCAN", "program": "dft", "energy_above_hull_meV_per_atom": 0, "magnetic_order": "none"}, "notes_on_the_results": {"on_the_method": {"known_error": "We have no test on bands as narrow as its electrons' and holes', whose masses depend strongly on the functional, and whose real carriers often hop as small polarons."}}, "run_times": {"this_property": ["r²SCAN single point with band energies, 3 runs (12 atoms, 4×4×4 k-mesh): from 9 s (bands at 1 k-point) to 36 s (bands at 95 k-points) on 4 vCPUs (Intel Xeon), summing to 59 s.", "r²SCAN single point with band energies, 3 runs (12 atoms, 4×4×4 k-mesh): from 17 s (bands at 241 k-points) to 31 s (bands at 320 k-points) on 16 vCPUs (Intel Xeon), summing to 76 s.", "BoltzTraP2, band interpolation and Boltzmann transport (12 atoms, 11 bands, 336 irreducible k-points): 8 s on 4 vCPUs (AMD EPYC).", "Together these used 25 vCPU-minutes."]}}